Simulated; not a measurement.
{"formula": "InSe", "space_group": "P6_3/mmc", "property": "refractive index and optical absorption", "method": {"name": "r²SCAN+rVV10 by independent particles, moved to HSE06's gap, without excitons, local fields, phonons or spin–orbit coupling", "program": "dft", "known_error": "In our tests on 54 crystals with direct gaps over 1.2 eV, it missed the refractive index measured below the gap by 3% on average, while Abbe numbers were about a quarter too high, and absorption near the edge was often only half the measured."}, "notes": ["Local fields would lower the index and the absorption most for light polarised perpendicular to its layers. In our tests on four layered semiconductors, that index less the one within the layers was 0.2 to 0.6 too high, so a large birefringence may be half the real one, and a small one many times too small or of the wrong sign.", "The onsets share the error of HSE06's gap. In our tests on 150 semiconductors to which it gave 1 to 4 eV, HSE06 missed the measured gap by 0.3 eV on average, and was up to about 1 eV too narrow in ionic ones."], "caution": "Some of these results are doubtful; see the notes after them.", "values": {"refractive_index_at_long_wavelengths": 2.73, "electronic_permittivity": 7.48, "refractive_index_at_589_nm": 2.98, "refractive_index_at_589_nm_by_polarisation": {"across c": 2.95, "along c": 3.05}, "birefringence_at_long_wavelengths": 0.175, "birefringence_at_589_nm": 0.107, "abbe_number": null, "onset_of_direct_absorption_at_1_per_μm_eV": 1.3, "onset_above_band_gap_eV": 0.1, "onset_of_direct_absorption_at_10_per_μm_eV": 3.13, "direct_absorption_at_589_nm_per_μm": 2.6, "efficiency_of_an_ideal_solar_cell_0.5_μm_thick_by_direct_absorption_percent": 27.7}, "measured": ["Measured: electronic permittivity 6.7 (β, in the basal plane, 298 K, Lorentz oscillator reflectance fit)."], "structure": {"cell": {"a": 4.017, "c": 16.929}, "sites": [["In", "4f", "1/3", "2/3", 0.1677], ["Se", "4f", "1/3", "2/3", 0.5928]], "relaxed_in": "r²SCAN+rVV10", "starting_structure": "a calculated one from the Materials Project"}, "ground_state": {"method": "r²SCAN+rVV10", "program": "dft", "energy_above_hull_meV_per_atom": 0, "magnetic_order": "none"}, "notes_on_the_results": {"notes": ["Every transition is moved up by 0.35 eV, which makes the least direct gap 1.20 eV, as in HSE06. That is also its band gap.", "The transition across r²SCAN+rVV10's least direct gap, at Γ, is allowed: its Kane energy 2|p|²/m is 3.2 eV, as a mean over polarisations (0.00 across c and 9.5 along c).", "Some polarisation reaches 1 per μm at 1.22 eV, and at 2.37 eV all of them do, a spread of 1.15 eV. By axis, it is first reached at 2.37 eV across c and 1.22 eV along c.", "Up to 8 eV, the mean ε₂, smoothed, has peaks of 15 at 4.7 eV and 8.6 at 7.1 eV.", "Light of 589 nm lies above the direct gap, so the index there is the real part of a complex one, which we haven't tested and which can change fast with the wavelength. The mean index rises by 0.2180 from 656 to 486 nm, for an Abbe number of 9.1, which doesn't count, since the crystal absorbs at or near those wavelengths.", "Sunlight (AM1.5G) offers 39.9 mA/cm² above the band gap of 1.20 eV, of which a film 500 nm thick on a mirror, with no reflection at its front, absorbs 33.4. With only the radiative loss of a perfect absorber with that gap, a film's efficiency would be 27.7%.", "The remaining notes are on the crystal's structure and ground state.", "At its size, the gap in r²SCAN+rVV10 is typically 20 to 40% too narrow, by our tests, and can be under half the real one."]}, "run_times": {"this_property": ["HSE06 single point (8 atoms, 98 k-points): 22 s on 16 vCPUs (AMD EPYC).", "r²SCAN+rVV10 single point with independent-particle optics, 2 runs (8 atoms, 243 k-points): 18 s (1 k-point for the optics, 14 empty bands) and 5.6 min (43 empty bands) on 4 vCPUs (AMD EPYC).", "Together these used 30 vCPU-minutes."]}}